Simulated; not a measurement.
{"formula": "V2C", "space_group": "Pbcn", "property": "sound speeds, the Debye temperature, and rough estimates of the thermal conductivity", "method": {"name": "Christoffel's equation for sound, starting from the crystal as relaxed in LAK", "program": "VASP 6.6.1", "run_in": "LAK", "by_quantity": ["Debye temperature, longitudinal speed of sound, transverse speed of sound: LAK, from the elastic constants"], "in_general": "The elastic constants, from strained cells in the ground state's own method, give the speeds and the Debye temperature. Cahill's model gives the conductivity of a glass, and Slack's formula a rough one for the crystal, with no scattering calculated and the anharmonicity guessed from Poisson's ratio. In our test on 51 measured crystals, with r²SCAN's elastic constants, Slack's was typically off by a factor of 2.6, either way. The ground state's own program gives the stresses. Our own scripts fit the elastic constants to them, and apply the published formulas."}, "values": {"longitudinal_sound_speed_of_a_polycrystal_in_km/s": 8.56, "shear_sound_speed_of_a_polycrystal_in_km/s": 4.63, "Debye_mean_of_the_sound_speeds_in_km/s": 5.16, "highest_sound_speed_in_any_direction_in_km/s": 8.86, "lowest_sound_speed_in_any_direction_in_km/s": 4.06, "acoustic_impedance_of_a_polycrystal_in_MRayl": 48.9, "Debye_temperature_from_the_elastic_constants_in_K": 690, "least_lattice_thermal_conductivity_at_300_K_by_Cahill's_model_in_W/(m_K)": 1.45, "lattice_thermal_conductivity_at_300_K_by_Slack's_formula_in_W/(m_K)": null}, "structure": {"cell": {"a": 4.548, "b": 5.785, "c": 5.034}, "sites": [["V", "8d", 0.2433, 0.1174, 0.076], ["C", "4c", 0, 0.3748, 0.25]], "relaxed_in": "LAK", "starting_structure": "a measured one from the Crystallography Open Database"}, "notes_on_the_results": {"notes": ["Sound, from the elastic constants by VASP's LAK: in a polycrystal 8.56 km/s lengthwise and 4.63 in shear, from a bulk modulus of 255 GPa, a shear modulus of 123 GPa and a density of 5.71 g/cm³. Its acoustic impedance is 48.9 MRayl.", "The three waves' speeds in km/s are 8.75, 4.98 and 4.65 along a; 8.15, 4.98 and 4.62 along b; 8.62, 4.65 and 4.62 along c. Over all directions they range from 4.06 to 8.86.", "Debye temperature: 690 K, from a mean speed of 5.16 km/s, which is over the single crystal's directions and weights the slowest waves most.", "Cahill's model gives 1.45 W/(m K) at 300 K for the conductivity that its lattice would have as a glass, which is roughly the least that it could have.", "In LAK it is a metal, whose electrons carry and scatter heat, so Slack's estimate is left out."]}, "run_times": {"this_calculation": ["The learned potential PET-OMat, finite-difference Hessian to precondition DFT's relaxation, 6 runs (12 atoms): 9 to 10 s each on 4 vCPUs (Intel Xeon), summing to 57 s.", "VASP, LAK relaxation in a fixed cell for the elastic constants, 6 runs (12 atoms, 1,560 k-points): from 41 min (5 steps) to 52 min (4 steps) on 32 vCPUs, summing to 4.6 h.", "Together these used 146 vCPU-hours."]}}